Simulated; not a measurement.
{"formula": "Ti2Co4Al3", "space_group": "P-3m1", "property": "plasma frequency and Fermi velocity", "method": {"name": "r²SCAN", "program": "The DFT code and BoltzTraP2 26.3.1", "known_error": "In our tests on 28 metals, its plasma frequencies missed the measured ones by 13% in the median and were mostly too high, most of all in the magnets Fe and FeSn, at 1.7 and 2.6 times the measured."}, "notes": ["BoltzTraP2 interpolated the bands from 564 irreducible k-points. The sums over the Fermi surface are at 300 K, without spin–orbit coupling. The plasma frequency is Drude's, unscreened. All electrons are taken to have one mean free path λ, which isn't calculated. Correlations that make electrons heavier are left out.", "These are the figures of the magnetic order that is given, and can change much with that order.", "The remaining notes are on the crystal's structure and ground state.", "r²SCAN puts the magnetic metals Cr, Fe and Co too low in energy beside many of their compounds, so one that has been made can seem unstable, most of all where that element is among its competing phases.", "r²SCAN can give a metal moments that are too large, or that the real one lacks, and can choose the wrong order."], "structure": {"cell": {"a": 4.156, "c": 7.695}, "sites": [["Ti", "2d", "1/3", "2/3", 0.2111], ["Co", "2c", 0, 0, 0.3449], ["Co", "2d", "1/3", "2/3", 0.8918], ["Al", "1a", 0, 0, 0], ["Al", "2d", "1/3", "2/3", 0.5761]], "relaxed_in": "r²SCAN", "starting_structure": "a calculated one from the Alexandria database"}, "values": {"plasma_frequency_eV": 2.79, "rms_fermi_velocity_1e5_m_per_s": 2.87, "resistivity_times_mean_free_path_1e-16_ohm_m2": 19.7, "lowest_plasma_frequency_eV": 2.63, "highest_plasma_frequency_eV": 2.86, "resistivity_times_mean_free_path_along_best_axis_1e-16_ohm_m2": 18.7, "resistivity_times_mean_free_path_along_worst_axis_1e-16_ohm_m2": 22.4, "spin_polarisation_of_current_percent": 55}, "ground_state": {"method": "r²SCAN", "program": "dft", "energy_above_hull_meV_per_atom": 76, "magnetic_order": "ferromagnetic"}, "notes_on_the_results": {"notes": ["The plasma frequency is 2.86 eV in the ab plane and 2.63 along c, with a root mean square of 2.79.", "The resistivity times λ is 18.7 × 10⁻¹⁶ Ω m² in the ab plane and 22.4 along c, with a harmonic mean of 19.7.", "The mean plasma frequency is 2.45 eV for the majority spin and 1.32 eV for the minority spin, which add in squares. In these sums the two spins have 0.25 and 0.21 states per eV and atom, with root-mean-square velocities of 3.43 and 2.02 × 10⁵ m/s. With one relaxation time, the current's spin polarisation is 55%, in favour of the majority spin."]}, "run_times": {"this_property": ["r²SCAN single point with band energies, 5 runs (9 atoms, 1,176 k-points, spin-polarised): from 10 s (bands at 84 k-points) to 26 s (bands at 320 k-points) on 16 vCPUs, summing to 81 s.", "BoltzTraP2, band interpolation and Boltzmann transport, 3 runs (9 atoms, 9 bands): from 6 s (84 irreducible k-points) to 9 s (564 irreducible k-points) on 4 vCPUs (AMD EPYC), summing to 21 s.", "Together these used 23 vCPU-minutes."]}}